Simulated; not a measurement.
{"formula": "Rb3Fe2S4", "space_group": "Pnma", "property": "magnetic ordering temperature, exchange couplings and magnons", "method": {"name": "r²SCAN linear response, with a classical Monte Carlo", "program": "The DFT code and UppASD 6.0.2", "known_error": "On insulators it came within a fifth of the measured ordering temperature for 10 of 16 in our first test, but within a quarter for only 3 of 11 in a second, where it gave 0.5 to 5 times the measured one."}, "notes": ["These values belong to the calculated collinear order, which may well not be the real one, and another order would have others.", "The spins are turned slightly, with all the electrons free to relax, and the energy is mapped on E = −Σ J e·e over pairs of unit vectors, so a positive J favours parallel spins.", "The magnons are from linear spin-wave theory without anisotropy.", "The response is on a k-mesh of 24 points, with 372 empty bands and a smearing of 0.05 eV.", "The Curie–Weiss temperature is much rougher than an ordering temperature, and can have the wrong sign where couplings compete.", "A coupling's neighbours are the number of such pairs that an atom of its first site has, on average.", "With the same couplings, quantum spins S would have mean-field and Curie–Weiss temperatures (S + 1)/S times as large as these classical ones.", "For Cr, Mn, Fe and Ni, r²SCAN's couplings are about 1.1 to 1.7 times too strong (judging by Alaei et al., arXiv:2504.15764). Classical spins order too low, which partly hides that in the temperature.", "An element's sites are numbered as they come in the structure.", "The remaining notes are on the crystal's structure and ground state.", "Without a U, the gap in r²SCAN+rVV10 of a compound with moments on an open d shell can be several times too narrow.", "r²SCAN+rVV10 can choose the wrong magnetic order, or give one to a crystal that really has none."], "caution": "Some of these results are doubtful; see the notes after them.", "values": {"neel_temperature_K": 97, "mean_field_temperature_K": 971, "curie_weiss_temperature_K": -382, "model_keeps_the_order": true, "magnon_bandwidth_meV": 121, "fastest_magnon_speed_km_per_s": 34, "slowest_magnon_speed_km_per_s": 6.8, "mean_spins_with_what_they_induce_μB": {"Fe": 4.19}, "chief_couplings": [{"pair": "Fe–Fe", "distance_Å": 2.78, "neighbours": 1, "spins": "opposed", "J_meV": -188.7}, {"pair": "Fe–Fe", "distance_Å": 2.91, "neighbours": 1, "spins": "parallel", "J_meV": 76.0}, {"pair": "Fe–Fe", "distance_Å": 5.6, "neighbours": 2, "spins": "opposed", "J_meV": 8.2}, {"pair": "Fe–Fe", "distance_Å": 8.13, "neighbours": 2, "spins": "opposed", "J_meV": -0.31}]}, "structure": {"cell": {"a": 7.357, "b": 10.992, "c": 11.912}, "sites": [["Rb", "4c", 0.0815, 0.25, 0.2291], ["Rb", "8d", 0.0666, 0.0707, 0.8624], ["Fe", "8d", 0.0517, 0.1234, 0.5309], ["S", "4c", 0.2811, 0.25, 0.4698], ["S", "4c", 0.4148, 0.25, 0.8449], ["S", "8d", 0.1488, 0.555, 0.6076]], "relaxed_in": "r²SCAN+rVV10", "starting_structure": "a calculated one from the Materials Project"}, "ground_state": {"method": "r²SCAN+rVV10", "program": "dft", "energy_above_hull_meV_per_atom": 0, "magnetic_order": "antiferromagnetic"}, "notes_on_the_results": {"notes": ["In this calculation it is an insulator. The moment on S3 (0.17 μB) counts as induced, and not as a spin.", "All of one atom's couplings add up to: Fe +251 meV. In such a sum each counts as positive where it favours this order. The model fades them out between 7 and 14 Å, and each sum is of the faded ones, though the chief couplings are given whole. In the model, parallel spins lie 175 meV per spin above this order, with the structure held.", "In the model this order is stable against every small turn, so no spiral, canting or other order lies lower.", "In one direction its order has next to no stiffness, since its layers or chains are hardly coupled or since couplings cancel, and a lone layer or chain of such spins never quite orders. So the Monte Carlo's figure is only an estimate: the temperature at which the order spreads across the finite sample that was simulated, or across one of its layers. Whether and where the real crystal orders would depend on its anisotropy and on quantum fluctuations, which are left out."]}, "run_times": {"this_property": ["r²SCAN single point (36 atoms, 16 k-points, spin-polarised, light settings): 18 s on 16 vCPUs (AMD EPYC).", "r²SCAN single point with exchange couplings (36 atoms, 24 k-points, spin-polarised): 7.6 min on 32 vCPUs (AMD EPYC).", "UppASD, classical Heisenberg Monte Carlo temperature scan with the model's ground state and spin waves (8 spins and 368 couplings per cell, supercells of some thousands of spins): 36 s on 16 vCPUs (AMD EPYC).", "Together these used 4.3 vCPU-hours."]}}